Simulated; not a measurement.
{"formula": "Ba2PbPaS6", "space_group": "P2_1/c", "property": "Bader charges", "method": {"name": "r²SCAN+rVV10, with Bader's analysis of the density", "program": "our DFT code", "known_error": "In our tests on over 100 crystals, our DFT code's and VASP's mean charges of an element differed by 0.01 e in the median, and by about 0.3 e at most, in perchlorates, where our DFT code's match a calculation with all the electrons."}, "notes": ["A Bader charge is not an oxidation state: in a salt it's usually smaller, and in an alloy it also counts how the atoms share the space.", "Our own script averages the atoms' charges, and gives any maximum of the density on a bond between two like atoms of a non-metal or metalloid to those atoms.", "Electrons between the atoms, as in an electride, count as an atom's unless the density has a maximum there.", "The values leave out spin–orbit coupling.", "The remaining notes are on the crystal's structure and ground state.", "Few compounds of Pa have been made, so a missing competing phase is likelier than usual."], "values": {"mean_charges_e": {"Ba": 1.53, "Pb": 1.2, "Pa": 2.3, "S": -1.09}, "mean_basin_volumes_Å3": {"Ba": 27.2, "Pb": 21.0, "Pa": 18.5, "S": 31.0}}, "structure": {"cell": {"a": 7.161, "b": 7.546, "c": 12.526, "beta": 124.31}, "sites": [["Ba", "4e", 0.2255, 0.073, 0.7482], ["Pb", "2a", 0, 0, 0], ["Pa", "2d", 0.5, 0, 0.5], ["S", "4e", 0.1548, 0.19, 0.4528], ["S", "4e", 0.2661, 0.705, 0.4505], ["S", "4e", 0.3531, 0.0225, 0.2567]], "relaxed_in": "r²SCAN+rVV10", "starting_structure": "a calculated one from the Alexandria database"}, "ground_state": {"method": "r²SCAN+rVV10", "program": "our DFT code", "energy_above_hull_meV_per_atom": 53, "magnetic_order": "none"}, "run_times": {"this_property": ["Our DFT code, r²SCAN+rVV10 single point with Bader charges (20 atoms, 168 k-points): 46 s on 16 vCPUs (Intel Xeon)."]}}